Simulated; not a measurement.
{"formula": "PbCo2(HPO3)3", "space_group": "Cm", "property": "electronic permittivity and Born charges", "method": {"name": "HSE06 perturbation theory, with the ions held, on the structure from r²SCAN+U (U = 2.3 eV on Co), in its magnetic order", "program": "dft", "known_error": "In our tests of HSE06 on 15 magnetic insulators, beside four in which it gave no value or didn't finish, the electronic permittivity was typically 6% from the measured one, and no crystal's mean error was much over 10%, except in two compounds of Eu, whose values were 20 and 51% too high, but no tested crystal was molecular or hydrogen-bonded."}, "notes": ["The indices and the reflectance, at normal incidence, hold well below the gap and above the vibrations, and the polarisability is by Clausius and Mossotti's relation. A single permittivity is a mean over directions, and the single index and the reflectance follow from the mean electronic permittivity. The principal indices are listed lowest first, and the birefringence is their spread.", "Tensors have x along a and y in the plane of a and b, and a Born tensor is that of the atom at its site's listed position, with a row for each direction of the field. An element's sites are numbered in the structure's order.", "The structure's stability wasn't tested in HSE06.", "The values leave out spin–orbit coupling.", "The remaining notes are on the crystal's structure and ground state.", "In our tests on oxides, the gap in r²SCAN with a U missed measured ones by 0.5 eV on average, and was about as often too wide as too narrow.", "r²SCAN+U can choose the wrong magnetic order, or give one to a crystal that really has none.", "With a U, an order of the d orbitals can distort a crystal far more than it really does."], "caution": "The crystal's structure or ground state is in some doubt; see the notes after the results.", "structure": {"cell": {"a": 9.234, "b": 5.329, "c": 9.027, "beta": 110.12}, "sites": [["Pb", "2a", 0, 0, 0], ["Co", "2a", 0.1275, 0, 0.3847], ["Co", "2a", 0.2406, 0, 0.7239], ["H", "2a", 0.4787, 0, 0.436], ["H", "2a", 0.5508, 0, 0.6505], ["H", "2a", 0.7778, 0, 0.3373], ["P", "2a", 0.4241, 0, 0.2713], ["P", "2a", 0.6064, 0, 0.8148], ["P", "2a", 0.8325, 0, 0.5021], ["O", "2a", 0.0087, 0, 0.5531], ["O", "2a", 0.2484, 0, 0.2227], ["O", "2a", 0.4686, 0, 0.8719], ["O", "4b", 0.205, 0.2645, 0.8712], ["O", "4b", 0.2681, 0.2604, 0.5511], ["O", "4b", 0.4892, 0.2399, 0.2245]], "relaxed_in": "r²SCAN+U (U = 2.3 eV on Co)", "starting_structure": "a measured one from the Crystallography Open Database"}, "values": {"electronic_permittivity": 3.19, "refractive_index": 1.79, "principal_refractive_indices": [1.76, 1.796, 1.803], "birefringence": 0.044, "reflectance_below_the_gap": 0.08, "electronic_polarisability_Å3_per_formula_unit": 21.0, "electronic_permittivity_tensor": [[3.22, 0, 0.01], [0, 3.25, 0], [0.01, 0, 3.1]], "born_charges_e": [{"site": "Pb", "mean": 3.39, "tensor": [[3.35, 0, 0.05], [0, 3.34, 0], [0.05, 0, 3.47]]}, {"site": "Co1", "mean": 2.3, "tensor": [[2.34, 0, 0.09], [0, 2.4, 0], [0.08, 0, 2.17]]}, {"site": "Co2", "mean": 2.44, "tensor": [[2.43, 0, -0.06], [0, 2.52, 0], [-0.08, 0, 2.37]]}, {"site": "H1", "mean": -0.28, "tensor": [[-0.31, 0, 0], [0, -0.31, 0], [0, 0, -0.22]]}, {"site": "H2", "mean": -0.19, "tensor": [[-0.19, 0, -0.01], [0, -0.19, 0], [0, 0, -0.2]]}, {"site": "H3", "mean": -0.21, "tensor": [[-0.22, 0, 0.01], [0, -0.22, 0], [0, 0, -0.19]]}, {"site": "P1", "mean": 3.33, "tensor": [[4.12, 0, 0.02], [0, 4.16, 0], [0.04, 0, 1.72]]}, {"site": "P2", "mean": 2.96, "tensor": [[3.39, 0, 0], [0, 3.42, 0], [-0.04, 0, 2.07]]}, {"site": "P3", "mean": 3.11, "tensor": [[3.81, 0, 0.02], [0, 3.81, 0], [0.03, 0, 1.72]]}, {"site": "O1", "mean": -1.78, "tensor": [[-2.86, 0, -0.35], [0, -1.11, 0], [-0.25, 0, -1.36]]}, {"site": "O2", "mean": -1.93, "tensor": [[-3.14, 0, -0.66], [0, -1.03, 0], [-0.59, 0, -1.63]]}, {"site": "O3", "mean": -1.87, "tensor": [[-2.43, 0, 0.17], [0, -1.84, 0], [0.18, 0, -1.33]]}, {"site": "O4", "mean": -1.88, "tensor": [[-1.98, 0.27, -0.08], [0.28, -2.34, 0.07], [-0.07, 0.09, -1.32]]}, {"site": "O5", "mean": -1.81, "tensor": [[-1.59, -0.74, 0.16], [-0.73, -2.47, 0.26], [0.11, 0.2, -1.35]]}, {"site": "O6", "mean": -1.95, "tensor": [[-1.58, -0.91, 0.29], [-0.91, -2.65, 0.51], [0.25, 0.45, -1.62]]}]}, "ground_state": {"method": "r²SCAN+U", "program": "dft", "energy_above_hull_meV_per_atom": 14, "magnetic_order": "antiferromagnetic"}, "notes_on_the_results": {"notes": ["The remaining notes are on the crystal's structure and ground state.", "The crystal's structure is within 0.1 Å of space group R3m.", "The crystal's relaxation began in space group R3m with 18 atoms in the primitive cell, and didn't keep that symmetry.", "The lowest calculated mixture of competing phases rests on the fitted energy of Co, with which that metal's compounds are usually off by 0.1 eV for each of its atoms, and seldom by over 0.3. Alloys and other metal-rich compounds of Co are left out in r²SCAN+U, and one of them might lower the mixture."]}, "run_times": {"this_property": ["HSE06 single point (36 atoms, 9 k-points, spin-polarised): 4.7 min on 16 vCPUs (AMD EPYC).", "HSE06 DFPT permittivity and Born charges with their ground state (36 atoms, 9 k-points, further k-points of its own for the field's response, spin-polarised): 3.7 min on 32 vCPUs (AMD EPYC).", "Together these used 3.2 vCPU-hours."]}}